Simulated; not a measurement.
{"formula": "InSiSe3", "space_group": "P-31m", "property": "surface energy and band edges", "of": {"face": "(0 0 0 1)", "termination": "3 Se, with Si at 0.63 Å beneath it as cut"}, "method": {"name": "r²SCAN+rVV10 on a slab, with HSE06 for the band edges that are marked so", "program": "dft", "known_error": "In our tests on ten faces, ionisation energies were on average 0.4 eV off in HSE06 and 0.8 in r²SCAN, and up to 1.1 and 1.7 too low (MgO), and seven faces' affinities 0.3 and 0.4 eV off on average, and up to 0.9 and 1.2; the surface energy is untested."}, "notes": ["Layers, chains or molecules can stay where the learned potential left them, with forces under the limit, so the outer atoms' moves are unsure.", "The cut breaks no bond between nearest neighbours.", "The slab is bare and stoichiometric. A learned potential (PET-OMat) chose its cut and starting positions, from which r²SCAN+rVV10 relaxed it, with its middle held. A reconstruction may have been missed.", "The remaining notes are on the crystal's structure and ground state.", "The gap in r²SCAN+rVV10 is typically 20 to 30% too narrow, by our tests."], "values": {"surface_energy_J_per_m2": 0.14, "cleavage_energy_meV_per_A2": 17.5, "ionisation_energy_eV": 6.08, "electron_affinity_eV": 4.83, "ionisation_energy_hse06_eV": 6.33, "electron_affinity_hse06_eV": 4.69, "gap_at_face_eV": 1.26, "tensile_surface_stress_averaged_over_directions_N_per_m": 0.0, "outer_atoms_move_out_from_slab_middle_A": {"Se": 0.0}}, "structure": {"cell": {"a": 6.519, "c": 6.788}, "sites": [["In", "2c", "1/3", "2/3", 0], ["Si", "2e", 0, 0, 0.1677], ["Se", "6k", 0.3362, 0, 0.2608]], "relaxed_in": "r²SCAN+rVV10", "starting_structure": "a calculated one, made by putting other elements into a structure from the Materials Project or the Crystallography Open Database and relaxing it with the learned potential PET-OMat", "slab": {"atoms": 30, "thickness_A": 20.4, "surface_cell": {"a": 6.52, "b": 6.52, "gamma": 120.0}}}, "ground_state": {"method": "r²SCAN+rVV10", "program": "dft", "energy_above_hull_meV_per_atom": 0, "magnetic_order": "none"}, "run_times": {"this_property": ["The learned potential PET-OMat, first guess at the structure, which DFT may not use (10 atoms): 14 s on 4 vCPUs (AMD EPYC).", "The learned potential PET-OMat, screening and relaxations of candidate slabs, 3 runs (at most 128 atoms): from 75 s (1 face) to 4.0 min (14 faces) on 16 vCPUs (AMD EPYC), summing to 6.8 min.", "r²SCAN+rVV10 relaxation in a fixed cell, 6 runs (cell with vacuum): from 10 s (30 atoms, 9 k-points, 2 steps) to 62 s (60 atoms, 6 k-points, 4 steps) on 16 vCPUs (AMD EPYC), summing to 3.8 min.", "r²SCAN+rVV10 single point, 6 runs: from 7 s (10 atoms, 4×4×4 k-mesh) to 21 s (10 atoms, 96 k-points) on 4 vCPUs (AMD EPYC), summing to 93 s.", "r²SCAN+rVV10 single point, 6 runs (cell with vacuum): from 10 s (40 atoms, 2 k-points) to 78 s (80 atoms, 8 k-points) on 16 vCPUs (AMD EPYC), summing to 3.8 min.", "r²SCAN+rVV10 single point with band energies, 3 runs (cell with vacuum): from 15 s (30 atoms, 16 k-points, bands at 7 k-points) to 2.4 min (80 atoms, 8 k-points, bands at 11 k-points) on 16 vCPUs (AMD EPYC), summing to 4.1 min.", "r²SCAN+rVV10 single point with band energies, 2 runs (10 atoms, bands at 1 k-point): 9 s (4×4×4 k-mesh) and 9 s (48 k-points) on 4 vCPUs (AMD EPYC).", "HSE06 single point with band energies (10 atoms, 4×4×4 k-mesh, bands at 3 k-points): 33 s on 16 vCPUs (Intel Xeon).", "HSE06 single point, 2 runs (cell with vacuum): 58 s (20 atoms, 4 k-points) and 24 min (40 atoms, 2 k-points) on 16 vCPUs (AMD EPYC).", "HSE06 single point (50 atoms, 2 k-points, cell with vacuum): 34 min on 32 vCPUs (AMD EPYC).", "Together these used 30 vCPU-hours.", "These runs were for 3 cuts of its faces together."]}}